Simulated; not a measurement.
{"formula": "Cd4ZnTe5", "space_group": "R3m", "property": "point defect", "of": {"defect": "Zn vacancy"}, "method": {"name": "r²SCAN+rVV10 supercell at one k-point, searched from several starting structures in PBEsol, corrected for its size, and set against HSE06's band edges", "program": "VASP 6.6.1, with our DFT code for the band edges and the permittivity, and pydefect 0.10.1 for the correction", "known_error": "This sort of defect wasn't checked systematically, but donors' levels deeper than 0.1 eV were 0.4 eV from measured ones on average, and anion vacancies' 0.6 eV, and localised holes were up to 0.8 eV too deep; formation energies were 0.5 eV off for Schottky and Frenkel pairs, nearly all in halides, and a like calculation of neutral oxygen vacancies was 0.8 eV off."}, "notes": ["Charges from +2 to −2 were calculated, in a supercell of 70 atoms whose images lie 12.0 Å apart. There, at one mean-value k-point, away from Γ, VASP relaxed 24 defect structures with PBEsol, and then, with r²SCAN+rVV10, the best at each charge that the defect held. A relaxation stops, often at its first step in the second functional, once it is predicted to gain under 4 meV more in the first or 8 meV in the second, and that gain is counted. One that runs out of steps may have up to 50 meV left. The size correction (after Kumagai and Oba) uses a static permittivity of 10.5 to 10.7 by axis.", "The remaining notes are on the crystal's structure and ground state.", "Without spin–orbit coupling, a narrow gap in r²SCAN+rVV10 of a compound of Sb, Te, Hg or Tl can be too wide as well as too narrow.", "With spin–orbit coupling a gap in r²SCAN+rVV10 is usually too narrow, so it needn't be nearer the real one than the gap without."], "caution": "Some of these results are doubtful; see the notes after them.", "values": {"host_band_gap_eV": 1.57, "stable_charges": [2, 0, -1, -2], "transition_levels": [{"charges": "+2/0", "above_valence_band_eV": 0.02, "below_conduction_band_eV": 1.55}, {"charges": "0/-1", "above_valence_band_eV": null, "below_conduction_band_eV": null}, {"charges": "-1/-2", "above_valence_band_eV": 0.66, "below_conduction_band_eV": 0.92, "kind": "hole localised at the defect"}], "formation_energy_with_fermi_level_at_valence_band_top_eV": {"+2": 1.54, "+1": 2.32, "0": 1.59, "-1": 1.74, "-2": 2.39}, "formation_energy_with_fermi_level_in_mid_gap_eV": 0.82, "growth_for_these_energies": {"favours_the_defect": "most", "chemical_potentials_from_elements_at_0_K_eV": {"Zn": -1.07}, "in_equilibrium_with": ["the phases into which the crystal would decompose, in its place", "elemental Te", "solid ZnTe from the Materials Project"]}, "opposite_growth": {"chemical_potentials_from_elements_at_0_K_eV": {"Zn": -0.04}, "in_equilibrium_with": ["the phases into which the crystal would decompose, in its place", "elemental Cd", "solid CdTe from the Materials Project", "solid ZnTe from the Materials Project"], "adds_to_formation_energy_eV": 1.03}, "unpaired_electrons": {"+2": 0, "0": 0, "-1": 1, "-2": 0}, "capture_of_a_carrier": {"charge_before": -1, "captures": "electron", "zero_phonon_line_eV": 0.92, "relaxation_energy_eV": 0.35, "mean_phonon_energy_meV": 13, "huang_rhys_factor": 27.2, "classical_barrier_to_nonradiative_capture_eV": 0.22, "emission_peak_if_radiative_eV": 0.56, "emission_width_at_300_K_eV": 0.32}}, "structure": {"cell": {"a": 4.543, "c": 55.94}, "sites": [["Cd", "3a", 0, 0, 0], ["Cd", "3a", 0, 0, 0.1969], ["Cd", "3a", 0, 0, 0.4015], ["Cd", "3a", 0, 0, 0.5985], ["Zn", "3a", 0, 0, 0.7997], ["Te", "3a", 0, 0, 0.1465], ["Te", "3a", 0, 0, 0.3512], ["Te", "3a", 0, 0, 0.5482], ["Te", "3a", 0, 0, 0.7526], ["Te", "3a", 0, 0, 0.9497]], "relaxed_in": "r²SCAN+rVV10", "starting_structure": "a calculated one from the Alexandria database"}, "ground_state": {"method": "r²SCAN+rVV10", "program": "our DFT code", "energy_above_hull_meV_per_atom": 14, "magnetic_order": "none"}, "notes_on_the_results": {"notes": ["Aligned by the mean electrostatic potential, HSE06's valence-band top lies 0.23 eV below r²SCAN+rVV10's, and its conduction-band bottom 0.21 eV above r²SCAN+rVV10's, whose gap is 1.14 eV with the supercell's settings. These values leave out spin–orbit coupling, which narrows the ground state's gap by 0.26 eV. Unless it is said below, a deep level stays put while those edges move, so its depth changes by that edge's shift.", "The level (+2/0) takes more than one electron at once (negative U), and there the charge +1 lies 0.76 eV higher. The level (0/−1) isn't settled, since if the localised hole comes out too deep, it comes out too near the valence band. The crossing (0/−2) doesn't depend on that, and lies 0.40 eV above the valence-band top. At the level (−1/−2) the hole is localised on a single Te (one with 1 Cd and 2 Zn neighbours). Its energy is taken from the orbital that it empties, in the distorted cell with that orbital filled, since r²SCAN would spread it out, and moves with the valence-band top from r²SCAN to HSE06.", "At a charge of −2, its 4 nearest Te (at first 2.64 to 2.73 Å away) move by up to 0.3 Å inwards. At a charge of 0, its 4 nearest Te (at first 2.64 to 2.73 Å away) move by 0.1 to 0.5 Å inwards, and two Te have formed a bond of 2.83 Å. At a charge of +2, one Te atom nearby moves 3.4 Å, into the empty site, and then has 3 Te at 2.86 to 2.99 Å. At a charge of −1 the defect has the localised hole. 56% of its orbital is on one Te, with 14% in all on two more Te nearby. The first Te's 2 bonds to Zn, of 2.63 Å, lengthen by 0.09 Å, and its bond to Cd, of 2.76 Å, lengthens by 0.08 Å. The Te moves 0.37 Å relative to those neighbours.", "These energies put the crystal 14 meV per atom above its competing phases of other formulas, which is within the functional's error, so it is taken as level with them, which narrows the chemical potentials' range or fixes them.", "At a charge of −1 the defect can capture an electron from the conduction-band bottom, which frees 0.92 eV. The atoms then move, by 5.9 amu^½ Å in mass-weighted distance, and give 0.35 eV to phonons, so the emission peaks at 0.56 eV. Of that relaxation, 0.08 eV is the correction for the cell's size, mostly for the ions' polarisation beyond it. The motion and its forces are only those within the cell. By the forces that set off that motion, the phonons' mean energy is 13 meV, and so the Huang–Rhys factor is 27. That makes the band 0.16 eV wide at half its height in the cold, and 0.32 eV at 300 K. The two states' parabolas cross 0.22 eV up, which is the classical barrier to capture without light. Any error in HSE06's gap passes into these energies. Stiff modes rule the phonons' mean energy, so the Huang–Rhys factor is a lower bound. In our tests in GaN, this method's emission peaks were 0.15 to 0.9 eV too low.", "At a charge of 0 or above, the vacancy's holes can bond the anions around it in many ways. So further starting structures brought those anions together, or moved one towards the empty site. The most promising new structures, if any, were also relaxed in r²SCAN+rVV10, and count where it finds them clearly lower. A still lower one isn't ruled out. That near the valence-band top, and at so high a charge, (+2/0) may not lie in the gap at all, given the error of the correction for the cell's size.", "These numbers aren't settled, and are only for information. Counted from the valence-band top, the runs put the level (0/−1) at 0.15 eV.", "With the Fermi level less than 0.38 eV below the conduction-band bottom its energy is below zero, so it would form until it had pushed the Fermi level back.", "The level (+2/0) lies inside r²SCAN's own valence band, and would leave the gap if it moved with that edge to HSE06's. The charge −1 is stable by only 0.25 eV, which is within this method's error, so it may not be stable at all. At a charge of +2 it has in effect become Te on Zn's site beside a vacancy of Te. No barrier to that change was calculated, so a plain vacancy may persist, with other levels. Only the nearest neighbours are listed, so longer bonds may be left out."]}, "run_times": {"this_property": ["Our DFT code, r²SCAN single point, 2 runs (10 atoms): 5 s (25 k-points) and 25 s (128 k-points) on 4 vCPUs.", "Our DFT code, r²SCAN single point with band energies (10 atoms, 25 k-points, bands at 35 k-points): 5 s on 16 vCPUs (AMD EPYC).", "Our DFT code, r²SCAN single point with band energies, 2 runs (10 atoms): 9 s (64 k-points, bands at 4 k-points) and 12 s (25 k-points, bands at 7 k-points) on 4 vCPUs (Intel Xeon 6975P-C).", "Our DFT code, HSE06 single point with band energies (10 atoms, 49 k-points, bands at 1 k-point): 85 s on 16 vCPUs (AMD EPYC).", "Our DFT code, r²SCAN DFPT Γ-point phonons, permittivity and Born charges with their ground state (10 atoms, 100 k-points, 200-point k-mesh for the density and further k-points of its own for the field's response): 9 s on one H100 GPU.", "pydefect, finite-size charge corrections, 28 runs: 2 to 7 s each on 4 vCPUs (AMD EPYC), summing to 78 s.", "Its runs, timed or not, include those on the perfect crystal, and any on an element, but not those behind its hull of competing phases."]}}